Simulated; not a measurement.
{"formula": "Ca3Al2Si3O12", "space_group": "Ia-3d", "property": "relaxed structure and ground state", "method": {"name": "LAK", "program": "VASP 6.6.1", "in_general": "The crystal is relaxed with density functional theory in VASP, a plane-wave PAW code, using LAK, a meta-GGA functional, with spin. DFT starts from a learned potential's guess (PET-MAD or PET-OMat) where that lies near the starting structure, and from the starting structure too where the guess goes far. A few collinear magnetic orders are tried wherever a moment survives, and the relaxation keeps the starting symmetry unless such an order lowers it. All this is at 0 K, for perfectly ordered crystals, without zero-point energy, spin–orbit coupling, a Hubbard U or long-range dispersion forces. VASP gives the energies, forces and stresses, and our own optimiser moves the atoms and the cell, with the stress corrected for the finite cutoff."}, "structure": {"cell": {"a": 11.881}, "sites": [["Ca", "24c", 0.125, 0, 0.25], ["Al", "16a", 0, 0, 0], ["Si", "24d", 0.375, 0, 0.25], ["O", "96h", 0.0385, 0.0447, 0.6514]], "relaxed_in": "LAK", "starting_structure": "a measured one from the Crystallography Open Database", "before_relaxation": {"space_group": "Ia-3d", "cell": {"a": 11.847}, "sites": [["Ca", "24c", 0.125, 0, 0.25], ["Al", "16a", 0, 0, 0], ["Si", "24d", 0.375, 0, 0.25], ["O", "96h", 0.0382, 0.0453, 0.6514]]}}, "values": {"volume_Å3_per_atom": 10.48, "density_g_per_cm3": 3.57, "formation_energy_eV_per_atom": -3.295, "band_gap_eV": 5.92, "least_direct_gap_eV": 5.92, "magnetic_order": "none"}, "measured": ["Measured at 293 K: a = 11.847 Å (Geiger and Armbruster, American Mineralogist 82, 740, 1997; COD 9001868). The relaxed volume is 0.9% larger. In the measured cell, the relaxed fractional coordinates put every atom within 0.01 Å of its measured place."], "notes_on_the_results": {"notes": ["Relaxed Ca₃Al₂Si₃O₁₂: space group Ia-3d, 80 atoms in the primitive cell, 10.48 Å³ per atom, 3.57 g/cm³", "Neighbours: Ca has 8 O (4 at 2.33 and 4 at 2.50 Å). Al has 6 O at 1.93 Å [AlO₆ octahedron]. Si has 4 O at 1.65 Å [SiO₄ tetrahedron, angles 103 to 113°]. O has 1 Si at 1.65 Å, 1 Al at 1.93 Å (Si–O–Al 136°) and 2 Ca at 2.33 and 2.50 Å. The shortest Ca–Si distance is 2.97 Å, Ca–Al 3.32 Å, Al–Si 3.32 Å, Ca–Ca 3.64 Å and Si–Si 3.64 Å.", "Formation energy: −3.295 eV per atom, from fcc Ca (space group Fm-3m), fcc Al (space group Fm-3m), Si (space group Fd-3m) and O₂ molecules.", "Magnetism: no moments survive from a start with parallel spins.", "Band gap (LAK): 5.92 eV, direct, at Γ."]}, "run_times": {"this_calculation": ["The learned potential PET-MAD, first guess at the structure, which DFT may not use (80 atoms): 11 s on 4 vCPUs (Intel Xeon).", "VASP, LAK single point (80 atoms, 2×2×2 k-mesh, spin-polarised, light settings): 38 min on 4 vCPUs (AMD EPYC).", "VASP, LAK single point (80 atoms, 3×3×3 k-mesh): 10 min on 16 vCPUs (AMD EPYC).", "The learned potential PET-OMat, finite-difference Hessian to precondition DFT's relaxation (80 atoms): 11 s on 4 vCPUs (AMD EPYC).", "VASP, LAK relaxation (80 atoms, 2×2×2 k-mesh, 3 steps): 16 min on 16 vCPUs (AMD EPYC).", "VASP, LAK single point with band energies (80 atoms, 3×3×3 k-mesh, bands at 10 k-points): 36 min on 16 vCPUs (AMD EPYC).", "Together these used 19 vCPU-hours."]}}